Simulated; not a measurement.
{"formula": "C10H22MnN4O16P4", "space_group": "P-1", "property": "effective masses", "method": {"name": "r²SCAN+U+rVV10 without spin–orbit coupling or phonons, as the bare bands' conductivity masses, averaged over each edge's carriers at 300 K", "program": "The DFT code and BoltzTraP2 26.3.1"}, "notes": ["A carrier's mass is the harmonic mean over directions.", "The distance to the next band is the least at one k-point, among the states within 0.1 eV of the edge.", "A density-of-states mass is that of one band with both spins which would hold as many carriers.", "The moments are held in their order, which a real crystal may have lost at 300 K. Another order, even of nearly the same energy, can halve or double a heavy mass.", "Values are capped at 50 mₑ. A heavier mass is only rough, and the interpolation's noise can make it far too light.", "These masses can depend strongly on the U, and with the same U two codes differed by a quarter in one of our tests. Real carriers in such a crystal may hop as small polarons, which are left out.", "Coordinates of k are in the reciprocal axes of the conventional cell.", "The remaining notes are on the crystal's structure and ground state.", "In our tests on oxides of divalent Mn or Ni, the gap in r²SCAN with a U was mostly too narrow, by up to 1.8 eV.", "r²SCAN+U+rVV10 can choose the wrong magnetic order, or give one to a crystal that really has none."], "caution": "Some of these results are doubtful; see the notes after them.", "structure": {"cell": {"a": 7.197, "b": 8.69, "c": 9.412, "alpha": 105.26, "beta": 108.71, "gamma": 98.05}, "sites": [["N", "2i", 0.1625, 0.9215, 0.4184], ["N", "2i", 0.2504, 0.8429, 0.624], ["H", "2i", 0.0128, 0.624, 0.5365], ["H", "2i", 0.0143, 0.6836, 0.9992], ["H", "2i", 0.095, 0.2807, 0.7324], ["H", "2i", 0.1631, 0.9936, 0.3457], ["H", "2i", 0.2465, 0.7554, 0.0408], ["H", "2i", 0.26, 0.8094, 0.834], ["H", "2i", 0.323, 0.5373, 0.3873], ["H", "2i", 0.3468, 0.5288, 0.0316], ["H", "2i", 0.3911, 0.4561, 0.6469], ["H", "2i", 0.4191, 0.0702, 0.6275], ["H", "2i", 0.4711, 0.9524, 0.8481], ["Mn", "1a", 0, 0, 0], ["C", "2i", 0.0262, 0.7761, 0.3816], ["C", "2i", 0.0804, 0.7271, 0.5117], ["C", "2i", 0.2969, 0.9606, 0.5653], ["C", "2i", 0.3668, 0.8327, 0.7776], ["C", "2i", 0.482, 0.6966, 0.7711], ["P", "2i", 0.3452, 0.2859, 0.3369], ["P", "2i", 0.3803, 0.2763, 0.016], ["O", "2i", 0.1174, 0.7845, 0.0338], ["O", "2i", 0.1895, 0.1235, 0.2482], ["O", "2i", 0.2302, 0.1119, 0.9382], ["O", "2i", 0.2302, 0.4264, 0.3219], ["O", "2i", 0.2622, 0.4157, 0.0137], ["O", "2i", 0.3366, 0.5417, 0.6991], ["O", "2i", 0.4626, 0.6991, 0.0567], ["O", "2i", 0.4693, 0.3117, 0.5084]], "relaxed_in": "r²SCAN+U+rVV10 (U = 1.7 eV on Mn)", "starting_structure": "a measured one from the Crystallography Open Database"}, "values": {"electron_mass_mₑ": 26, "electron_masses_by_direction_mₑ": {"at 4° from c": 11, "at 28° from the normal to the bc plane": "over 50", "at 6° from [1−10]": "over 50"}, "electron_density_of_states_mass_mₑ": 14, "effective_density_of_conduction_states_at_300_K_per_cm3": 1.3e+21, "conduction_bottom_at": "near k = (0.23, 0.33, 0.07)", "distance_to_the_next_conduction_band_of_its_spin_eV": 0.14, "distance_to_the_conduction_bottom_of_the_other_spin_eV": 0.0, "hole_mass_mₑ": 49, "hole_masses_by_direction_mₑ": {"at 12° from [110]": 20, "at 2° from [1−10]": "over 50", "at 2° from the normal to the ab plane": "over 50"}, "hole_density_of_states_mass_mₑ": 9.7, "effective_density_of_valence_states_at_300_K_per_cm3": 7.6e+20, "valence_top_at": "zone-boundary point k = (0, 0, 0.5)", "distance_to_the_next_valence_band_of_its_spin_eV": 0.38, "distance_to_the_valence_top_of_the_other_spin_eV": 1.14}, "ground_state": {"method": "r²SCAN+U+rVV10", "program": "dft", "energy_above_hull_meV_per_atom": 195, "magnetic_order": "ferromagnetic", "kind_of_order_is_decided_in_this_method": false}, "notes_on_the_results": {"notes": ["Electrons, whose edge lies at a point near k = (0.23, 0.33, 0.07): 10.7 mₑ at 4° from c, 77 at 28° from the normal to the bc plane and 110 at 6° from [1−10], with a harmonic mean of 26.0. Their density-of-states mass, that of one band with both spins which would hold as many carriers as all their valleys do, is 14.1 mₑ. At the edge's own wavevector, the next band of its spin lies 0.25 eV higher. Among the states within 0.1 eV of the edge, that vertical distance falls to about 0.14 eV. The other spin's edge lies at about the same level.", "Holes, whose edge lies at the zone-boundary point k = (0, 0, 0.5): 20.0 mₑ at 12° from [110], 100 at 2° from [1−10] and 850 at 2° from the normal to the ab plane, with a harmonic mean of 49.1. Their density-of-states mass, that of one band with both spins which would hold as many carriers as all their valleys do, is 9.72 mₑ. At the edge's own wavevector, the next band of its spin lies 0.42 eV lower. Among the states within 0.1 eV of the edge, that vertical distance falls to about 0.38 eV. The other spin's edge lies about 1.14 eV lower.", "The remaining notes are on the crystal's structure and ground state.", "The magnetic order is undecided, since the lowest states are too close to rank with confidence. The spins lie 7.2 Å or more apart and hardly couple, so they would be paramagnetic at all but the lowest temperatures."], "on_the_method": {"known_error": "We have no test on magnets or on crystals of molecules or on bands as narrow as its electrons' and holes', whose masses depend strongly on the functional and the U, and whose real carriers often hop as small polarons."}}, "run_times": {"this_property": ["r²SCAN+U+rVV10 single point with band energies, 5 runs (57 atoms, 96 k-points, spin-polarised): from 78 s (bands at 1 k-point) to 2.9 min (bands at 219 k-points) on 16 vCPUs, summing to 9.1 min.", "BoltzTraP2, band interpolation and Boltzmann transport (57 atoms, 6 bands, 237 irreducible k-points): 3 s on 4 vCPUs (AMD EPYC).", "Together these used 2.4 vCPU-hours."]}}